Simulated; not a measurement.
{"material": "amorphous Ta₂O₅ on GaAs", "family": "amorphous insulators on silicon, germanium and other cubic channels", "design": {"channel": "GaAs", "host": "Ta", "guest": null, "share": 0.3, "nitrogen": 0}, "what": "one periodic stack of amorphous Ta₂O₅ and GaAs(001), with two interfaces", "formula": "Ga48Ta36As40O102", "method": "A stack is periodic, with two abrupt interfaces on GaAs(001), and has no native oxide, interlayer, hydrogen or fixed charge. Both of the channel's faces end in Ga. The insulator has just enough extra anions to take the electrons of the faces' cut bonds. The insulator was melted and quenched between the faces by the learned potential PET-MAD, with every mass set to 25 u, under restraints that keep the channel whole, its back bonds free of anions, the anions apart and the film unpolarised. Then r²SCAN relaxed it for up to about eight steps at one k-point, with the channel's inner planes held, and lined up the two sides by the potentials at their atoms. The insulator's edges are medians over 6 cells of the glass alone, which PET-MAD quenched and r²SCAN relaxed. They are from PBE0 with 1/ε∞ of exact exchange, in one snapshot of PET-MAD's zero-point and 300 K vibrations. The channel's edges are HSE06's at r²SCAN's lattice, with the valence edge raised as spin–orbit coupling raises r²SCAN's. The code is our DFT code, but for the channel's lattice and spin–orbit shift and the glass's ε∞, which are VASP's.", "check_against_measurements": {"summary": "This method failed its check, against internal photoemission from one group on 12 channels and photoemission from seven groups on silicon. Between channels, a change in the insulator's conduction edge over the channel's valence edge was 0.68 eV off (root mean square), where 0.5 was allowed and predicting no change gives 0.70. A change of insulator was 0.69 eV off for electrons, against 0.64, and 0.87 for holes, against 0.92. Without silica, both were about twice as far off as predicting no change. Against internal photoemission, the conduction edges of insulators other than silica lay 0.5 eV too low on silicon, on average, and 0.5 eV too high on germanium. Barriers for holes were 0.7 eV too high on average, and Al₂O₃'s and HfO₂'s on silicon 0.9 to 2.3 eV too high. Nine of the alloy channels weren't compared, SiGe among them. The channel's gap, which the barrier for electrons subtracts, is unchecked, as are the density, the permittivity and the bonds.", "properties": {}}, "caveats": ["The potential feels no long-range field, and it sets where the ions near the interface end up, and so the interface's dipole. Melting eight pairs again in r²SCAN moved their mean barriers by up to 0.7 eV, and the standard errors leave that out.", "A stack has a gap if r²SCAN gives it over 0.3 eV at its one k-point. The others are averaged in, and the mean is unsound if they are the majority.", "By our own rule, a cell is partly crystallised if its cations' strongest Bragg peak is over half a perfect crystal's. Glassy ones have 0.15 to 0.4 of it, and some lie between.", "The hybrid's gaps of these glasses can miss those of real films by about 2 eV either way. Silica's is 9.9 eV against a measured 8.9 (Afanas'ev and Stesmans, 2000)."], "this_stack": {"electron_barrier_ev": 1.116, "hole_barrier_ev": 3.332, "r2scan_gap_at_one_k_point_ev": 1.738}, "mean_of_all_stacks": {"electron_barrier_ev": 1.08, "hole_barrier_ev": 3.368, "percent_with_a_gap": 90.0}, "partly_crystallised": false, "strongest_bragg_peak_of_the_cations": 0.202, "mean_atom_of_the_channel_faces": {"bonds_to_insulator_anions": 2.0, "bonds_to_insulator_cations": 0.062, "bonds_along_the_face": 0.0, "share_with_under_four_bonds": 0.0}, "largest_force_left_ev_angstrom": 0.143, "quench_ps": 14.1, "structure_from_learned_potential": {"lattice_angstrom": [[11.336, 0.0, 0.0], [0.0, 11.336, 0.0], [0.0, 0.0, 33.147]], "sites_fractional": [["Ga", 0.9875, 0.9773, 0.4291], ["Ga", 0.2658, 0.2833, 0.4351], ["Ga", 0.9968, 0.5019, 0.4297], ["Ga", 0.2286, 0.6995, 0.4271], ["Ga", 0.5009, 0.9997, 0.4197], ["Ga", 0.7239, 0.1999, 0.4198], ["Ga", 0.4743, 0.4826, 0.4281], ["Ga", 0.7578, 0.7952, 0.434], ["As", 0.1208, 0.3729, 0.3874], ["As", 0.3614, 0.1302, 0.3882], ["As", 0.1251, 0.8599, 0.3887], ["As", 0.3719, 0.6137, 0.3814], ["As", 0.6247, 0.3701, 0.3884], ["As", 0.8786, 0.1081, 0.3816], ["As", 0.631, 0.8773, 0.3803], ["As", 0.8638, 0.6333, 0.3919], ["Ga", 0.0006, 0.2486, 0.3429], ["Ga", 0.2467, 0.9966, 0.3448], ["Ga", 0.9949, 0.7458, 0.3445], ["Ga", 0.2421, 0.4927, 0.3412], ["Ga", 0.4951, 0.2482, 0.3443], ["Ga", 0.7506, 0.9984, 0.3381], ["Ga", 0.4986, 0.7477, 0.3416], ["Ga", 0.7488, 0.5001, 0.3452], ["As", 0.125, 0.125, 0.2993], ["As", 0.375, 0.375, 0.2993], ["As", 0.125, 0.625, 0.2993], ["As", 0.375, 0.875, 0.2993], ["As", 0.625, 0.125, 0.2993], ["As", 0.875, 0.375, 0.2993], ["As", 0.625, 0.625, 0.2993], ["As", 0.875, 0.875, 0.2993], ["Ga", 0.0, 0.0, 0.2565], ["Ga", 0.25, 0.25, 0.2565], ["Ga", 0.0, 0.5, 0.2565], ["Ga", 0.25, 0.75, 0.2565], ["Ga", 0.5, 0.0, 0.2565], ["Ga", 0.75, 0.25, 0.2565], ["Ga", 0.5, 0.5, 0.2565], ["Ga", 0.75, 0.75, 0.2565], ["As", 0.125, 0.375, 0.2138], ["As", 0.375, 0.125, 0.2138], ["As", 0.125, 0.875, 0.2138], ["As", 0.375, 0.625, 0.2138], ["As", 0.625, 0.375, 0.2138], ["As", 0.875, 0.125, 0.2138], ["As", 0.625, 0.875, 0.2138], ["As", 0.875, 0.625, 0.2138], ["Ga", 0.0, 0.25, 0.171], ["Ga", 0.25, 0.0, 0.171], ["Ga", 0.0, 0.75, 0.171], ["Ga", 0.25, 0.5, 0.171], ["Ga", 0.5, 0.25, 0.171], ["Ga", 0.75, 0.0, 0.171], ["Ga", 0.5, 0.75, 0.171], ["Ga", 0.75, 0.5, 0.171], ["As", 0.125, 0.125, 0.1283], ["As", 0.375, 0.375, 0.1283], ["As", 0.125, 0.625, 0.1283], ["As", 0.375, 0.875, 0.1283], ["As", 0.625, 0.125, 0.1283], ["As", 0.875, 0.375, 0.1283], ["As", 0.625, 0.625, 0.1283], ["As", 0.875, 0.875, 0.1283], ["Ga", 0.0028, 0.0007, 0.082], ["Ga", 0.2482, 0.2526, 0.0882], ["Ga", 0.0004, 0.495, 0.0848], ["Ga", 0.2549, 0.7526, 0.0831], ["Ga", 0.5016, 0.9973, 0.087], ["Ga", 0.7568, 0.2519, 0.0833], ["Ga", 0.4975, 0.5038, 0.0842], ["Ga", 0.7542, 0.7475, 0.087], ["As", 0.1345, 0.3726, 0.0429], ["As", 0.3767, 0.1319, 0.0486], ["As", 0.1403, 0.8858, 0.0387], ["As", 0.3852, 0.6348, 0.0379], ["As", 0.6302, 0.3837, 0.0429], ["As", 0.8899, 0.1361, 0.0352], ["As", 0.6361, 0.8798, 0.0469], ["As", 0.8768, 0.6248, 0.0438], ["Ga", 0.0531, 0.2364, 0.9917], ["Ga", 0.2612, 0.037, 0.9974], ["Ga", 0.026, 0.733, 0.0057], ["Ga", 0.2314, 0.5254, 0.0018], ["Ga", 0.5081, 0.2463, 0.0068], ["Ga", 0.7312, 0.0269, 0.0029], ["Ga", 0.531, 0.7602, 0.9982], ["Ga", 0.729, 0.5314, 0.9999], ["O", 0.4672, 0.848, 0.8175], ["O", 0.3927, 0.8618, 0.6646], ["Ta", 0.5554, 0.0129, 0.9387], ["O", 0.2607, 0.7346, 0.8282], ["O", 0.5431, 0.1639, 0.9072], ["Ta", 0.0363, 0.7415, 0.7591], ["O", 0.9907, 0.2481, 0.525], ["O", 0.6185, 0.6065, 0.7902], ["O", 0.8719, 0.8927, 0.4601], ["O", 0.7579, 0.9773, 0.5266], ["Ta", 0.1207, 0.8309, 0.6042], ["Ta", 0.1247, 0.838, 0.8581], ["Ta", 0.8568, 0.3148, 0.5067], ["O", 0.5535, 0.9783, 0.6936], ["O", 0.0337, 0.3415, 0.9504], ["Ta", 0.2832, 0.5585, 0.8271], ["O", 0.2375, 0.481, 0.8742], ["O", 0.0771, 0.0702, 0.4613], ["O", 0.59, 0.1168, 0.9876], ["Ta", 0.1417, 0.1421, 0.6283], ["O", 0.0328, 0.6052, 0.7204], ["Ta", 0.9406, 0.732, 0.9114], ["O", 0.4339, 0.3206, 0.9653], ["Ta", 0.0763, 0.4494, 0.7583], ["Ta", 0.2498, 0.1008, 0.7833], ["Ta", 0.7581, 0.5345, 0.7657], ["O", 0.7133, 0.9758, 0.9506], ["O", 0.5351, 0.1697, 0.6516], ["O", 0.976, 0.8373, 0.5776], ["O", 0.3897, 0.369, 0.4502], ["O", 0.0125, 0.5708, 0.527], ["O", 0.7845, 0.6938, 0.9005], ["O", 0.3061, 0.2549, 0.8989], ["Ta", 0.2605, 0.3202, 0.7013], ["O", 0.0462, 0.8052, 0.4993], ["O", 0.4243, 0.7574, 0.7432], ["O", 0.7313, 0.8281, 0.8212], ["O", 0.7375, 0.5877, 0.6024], ["Ta", 0.978, 0.6092, 0.6625], ["O", 0.7187, 0.5206, 0.7126], ["O", 0.0252, 0.7891, 0.8118], ["O", 0.6522, 0.5073, 0.8653], ["O", 0.5138, 0.0568, 0.5234], ["Ta", 0.7837, 0.8609, 0.7676], ["O", 0.1966, 0.2991, 0.6499], ["O", 0.4233, 0.3345, 0.6967], ["O", 0.1547, 0.1615, 0.5746], ["O", 0.4475, 0.8128, 0.533], ["Ta", 0.9126, 0.287, 0.6881], ["O", 0.9434, 0.7931, 0.9623], ["O", 0.1186, 0.6219, 0.9837], ["O", 0.7106, 0.2316, 0.5361], ["O", 0.1067, 0.6984, 0.8876], ["O", 0.2707, 0.9039, 0.587], ["Ta", 0.8698, 0.5882, 0.5603], ["Ta", 0.0847, 0.453, 0.9143], ["O", 0.8441, 0.683, 0.7703], ["Ta", 0.2447, 0.0936, 0.9074], ["O", 0.2038, 0.2509, 0.4849], ["Ta", 0.9052, 0.8856, 0.5242], ["O", 0.9724, 0.5825, 0.6057], ["O", 0.8507, 0.2302, 0.7385], ["O", 0.1875, 0.7963, 0.7499], ["Ta", 0.4416, 0.0233, 0.6508], ["O", 0.1148, 0.3482, 0.8007], ["O", 0.3471, 0.1965, 0.812], ["O", 0.643, 0.7891, 0.474], ["O", 0.9099, 0.4579, 0.7698], ["O", 0.4923, 0.8734, 0.9612], ["O", 0.2263, 0.4626, 0.7263], ["O", 0.7938, 0.1934, 0.4704], ["O", 0.7561, 0.0286, 0.7733], ["O", 0.5909, 0.9605, 0.8826], ["O", 0.1524, 0.1267, 0.9665], ["O", 0.4392, 0.6047, 0.8447], ["O", 0.9959, 0.017, 0.5309], ["O", 0.1416, 0.5813, 0.7908], ["O", 0.9695, 0.8704, 0.8798], ["O", 0.5927, 0.4431, 0.6536], ["Ta", 0.4835, 0.7542, 0.4799], ["O", 0.352, 0.9857, 0.7572], ["O", 0.9363, 0.8647, 0.7401], ["Ta", 0.5916, 0.8259, 0.853], ["O", 0.2946, 0.0955, 0.6522], ["O", 0.088, 0.1269, 0.7949], ["O", 0.1011, 0.149, 0.8758], ["O", 0.9684, 0.5618, 0.921], ["O", 0.8103, 0.4464, 0.5399], ["O", 0.2674, 0.0298, 0.5189], ["O", 0.4922, 0.5191, 0.9243], ["Ta", 0.3263, 0.8393, 0.7837], ["O", 0.2186, 0.9469, 0.8155], ["Ta", 0.126, 0.1306, 0.5113], ["O", 0.3581, 0.0516, 0.951], ["Ta", 0.3862, 0.9583, 0.5502], ["O", 0.6788, 0.3926, 0.7912], ["O", 0.4807, 0.9966, 0.5976], ["O", 0.8647, 0.2188, 0.8205], ["O", 0.9888, 0.1851, 0.6521], ["O", 0.2443, 0.4607, 0.948], ["O", 0.3818, 0.4583, 0.7955], ["Ta", 0.685, 0.5792, 0.6553], ["O", 0.6225, 0.2313, 0.7353], ["O", 0.6323, 0.6516, 0.9762], ["O", 0.474, 0.3604, 0.8633], ["O", 0.1787, 0.7112, 0.5636], ["O", 0.7548, 0.2836, 0.6686], ["O", 0.1136, 0.5983, 0.4529], ["O", 0.9321, 0.4473, 0.6694], ["Ta", 0.5886, 0.291, 0.6832], ["Ta", 0.134, 0.6761, 0.5105], ["Ta", 0.5413, 0.4861, 0.8217], ["Ta", 0.5144, 0.8167, 0.7009], ["O", 0.6672, 0.8175, 0.7331], ["O", 0.9072, 0.4079, 0.4637], ["O", 0.4289, 0.8714, 0.4452], ["O", 0.6139, 0.0934, 0.4485], ["O", 0.1901, 0.9352, 0.8991], ["O", 0.5026, 0.596, 0.4669], ["O", 0.0601, 0.3219, 0.7189], ["O", 0.7442, 0.4793, 0.9477], ["O", 0.5771, 0.6999, 0.6649], ["O", 0.0212, 0.3746, 0.8699], ["Ta", 0.6523, 0.5829, 0.9162], ["O", 0.0978, 0.9797, 0.6313], ["O", 0.5644, 0.7244, 0.8943], ["O", 0.8259, 0.7259, 0.5335], ["O", 0.8338, 0.6755, 0.6694], ["O", 0.3672, 0.0576, 0.8706], ["O", 0.6003, 0.1728, 0.8201], ["O", 0.2852, 0.7127, 0.4812], ["Ta", 0.7334, 0.197, 0.7797], ["Ta", 0.3814, 0.3972, 0.9205], ["Ta", 0.4737, 0.1907, 0.8566], ["O", 0.0963, 0.7316, 0.6493], ["Ta", 0.0257, 0.2363, 0.8344], ["Ta", 0.6653, 0.1003, 0.5071], ["O", 0.2468, 0.1841, 0.7333]]}, "structure_after_r2scan": {"lattice_angstrom": [[11.336, 0.0, 0.0], [0.0, 11.336, 0.0], [0.0, 0.0, 33.147]], "sites_fractional": [["Ga", 0.9826, 0.9816, 0.428], ["Ga", 0.2626, 0.2864, 0.435], ["Ga", 0.9943, 0.5057, 0.4288], ["Ga", 0.2246, 0.7042, 0.4264], ["Ga", 0.4979, 0.0003, 0.4179], ["Ga", 0.7193, 0.2041, 0.4175], ["Ga", 0.4701, 0.4854, 0.4286], ["Ga", 0.7528, 0.7964, 0.4327], ["As", 0.1185, 0.3751, 0.3873], ["As", 0.3583, 0.1325, 0.3881], ["As", 0.1224, 0.8638, 0.3887], ["As", 0.3687, 0.6159, 0.3815], ["As", 0.6213, 0.3745, 0.388], ["As", 0.8761, 0.1123, 0.3809], ["As", 0.6288, 0.8781, 0.3791], ["As", 0.8618, 0.6359, 0.3912], ["Ga", 0.0009, 0.2499, 0.3423], ["Ga", 0.2462, 0.9973, 0.3444], ["Ga", 0.9947, 0.7467, 0.344], ["Ga", 0.2415, 0.4926, 0.3409], ["Ga", 0.4942, 0.2487, 0.3439], ["Ga", 0.7509, 0.999, 0.3376], ["Ga", 0.4973, 0.7466, 0.3413], ["Ga", 0.7488, 0.5008, 0.3447], ["As", 0.125, 0.125, 0.2993], ["As", 0.375, 0.375, 0.2993], ["As", 0.125, 0.625, 0.2993], ["As", 0.375, 0.875, 0.2993], ["As", 0.625, 0.125, 0.2993], ["As", 0.875, 0.375, 0.2993], ["As", 0.625, 0.625, 0.2993], ["As", 0.875, 0.875, 0.2993], ["Ga", 0.0, 0.0, 0.2565], ["Ga", 0.25, 0.25, 0.2565], ["Ga", 0.0, 0.5, 0.2565], ["Ga", 0.25, 0.75, 0.2565], ["Ga", 0.5, 0.0, 0.2565], ["Ga", 0.75, 0.25, 0.2565], ["Ga", 0.5, 0.5, 0.2565], ["Ga", 0.75, 0.75, 0.2565], ["As", 0.125, 0.375, 0.2138], ["As", 0.375, 0.125, 0.2138], ["As", 0.125, 0.875, 0.2138], ["As", 0.375, 0.625, 0.2138], ["As", 0.625, 0.375, 0.2138], ["As", 0.875, 0.125, 0.2138], ["As", 0.625, 0.875, 0.2138], ["As", 0.875, 0.625, 0.2138], ["Ga", 0.0, 0.25, 0.171], ["Ga", 0.25, 0.0, 0.171], ["Ga", 0.0, 0.75, 0.171], ["Ga", 0.25, 0.5, 0.171], ["Ga", 0.5, 0.25, 0.171], ["Ga", 0.75, 0.0, 0.171], ["Ga", 0.5, 0.75, 0.171], ["Ga", 0.75, 0.5, 0.171], ["As", 0.125, 0.125, 0.1283], ["As", 0.375, 0.375, 0.1283], ["As", 0.125, 0.625, 0.1283], ["As", 0.375, 0.875, 0.1283], ["As", 0.625, 0.125, 0.1283], ["As", 0.875, 0.375, 0.1283], ["As", 0.625, 0.625, 0.1283], ["As", 0.875, 0.875, 0.1283], ["Ga", 0.0007, 0.002, 0.0822], ["Ga", 0.2484, 0.2519, 0.0876], ["Ga", 0.9998, 0.4957, 0.0856], ["Ga", 0.2556, 0.7515, 0.0833], ["Ga", 0.5013, 0.9971, 0.0865], ["Ga", 0.7584, 0.2471, 0.0833], ["Ga", 0.5006, 0.4994, 0.0855], ["Ga", 0.7539, 0.7488, 0.0869], ["As", 0.1259, 0.3679, 0.0429], ["As", 0.3761, 0.1305, 0.0469], ["As", 0.1418, 0.8908, 0.0401], ["As", 0.3867, 0.6264, 0.0404], ["As", 0.6302, 0.3767, 0.0436], ["As", 0.8794, 0.1249, 0.0324], ["As", 0.6333, 0.8769, 0.0456], ["As", 0.8804, 0.628, 0.044], ["Ga", 0.042, 0.2275, 0.9926], ["Ga", 0.2614, 0.0316, 0.9958], ["Ga", 0.0291, 0.7401, 0.0068], ["Ga", 0.2284, 0.5222, 0.0059], ["Ga", 0.5134, 0.2371, 0.0053], ["Ga", 0.7169, 0.016, 0.9963], ["Ga", 0.5262, 0.7484, 0.0002], ["Ga", 0.7349, 0.5245, 0.0041], ["O", 0.4543, 0.8501, 0.8048], ["O", 0.3847, 0.8669, 0.654], ["Ta", 0.5279, 0.9878, 0.9346], ["O", 0.2546, 0.7507, 0.8202], ["O", 0.5309, 0.1411, 0.8995], ["Ta", 0.0063, 0.7884, 0.7509], ["O", 0.9773, 0.2557, 0.5242], ["O", 0.6284, 0.6408, 0.8077], ["O", 0.8666, 0.8957, 0.459], ["O", 0.75, 0.9822, 0.5244], ["Ta", 0.1123, 0.8425, 0.6023], ["Ta", 0.1187, 0.8476, 0.8519], ["Ta", 0.8448, 0.3236, 0.5053], ["O", 0.5306, 0.9912, 0.6874], ["O", 0.0321, 0.3251, 0.9484], ["Ta", 0.2824, 0.5826, 0.8333], ["O", 0.2493, 0.4912, 0.8796], ["O", 0.0642, 0.0801, 0.4608], ["O", 0.5804, 0.1056, 0.9825], ["Ta", 0.1177, 0.1545, 0.6288], ["O", 0.0152, 0.6323, 0.7221], ["Ta", 0.9628, 0.7216, 0.9103], ["O", 0.4493, 0.3188, 0.9632], ["Ta", 0.0604, 0.4768, 0.759], ["Ta", 0.2275, 0.1168, 0.7816], ["Ta", 0.7482, 0.5762, 0.7706], ["O", 0.6877, 0.9559, 0.9447], ["O", 0.5042, 0.186, 0.6493], ["O", 0.9682, 0.8385, 0.5759], ["O", 0.3883, 0.3688, 0.4503], ["O", 0.009, 0.5758, 0.5274], ["O", 0.8189, 0.6528, 0.9022], ["O", 0.3031, 0.2608, 0.9003], ["Ta", 0.2371, 0.3383, 0.7006], ["O", 0.0397, 0.8079, 0.4975], ["O", 0.3953, 0.7705, 0.7315], ["O", 0.6962, 0.8649, 0.821], ["O", 0.7379, 0.597, 0.603], ["Ta", 0.9706, 0.6225, 0.6618], ["O", 0.6962, 0.5692, 0.7192], ["O", 0.022, 0.7867, 0.8047], ["O", 0.6542, 0.4904, 0.8719], ["O", 0.504, 0.0631, 0.5181], ["Ta", 0.7484, 0.8965, 0.7681], ["O", 0.1799, 0.3128, 0.6486], ["O", 0.3993, 0.3476, 0.6956], ["O", 0.1348, 0.1734, 0.5751], ["O", 0.4397, 0.8238, 0.5319], ["Ta", 0.8804, 0.3119, 0.6873], ["O", 0.9593, 0.7934, 0.9592], ["O", 0.1433, 0.6444, 0.99], ["O", 0.7004, 0.2389, 0.5337], ["O", 0.1236, 0.7036, 0.8801], ["O", 0.2582, 0.9198, 0.5846], ["Ta", 0.8675, 0.5936, 0.5599], ["Ta", 0.0991, 0.4338, 0.9146], ["O", 0.8212, 0.7297, 0.7678], ["Ta", 0.2203, 0.1025, 0.907], ["O", 0.1917, 0.2612, 0.4843], ["Ta", 0.8966, 0.8897, 0.5215], ["O", 0.9694, 0.5757, 0.6072], ["O", 0.8288, 0.2739, 0.7393], ["O", 0.1603, 0.8303, 0.7415], ["Ta", 0.4169, 0.0353, 0.6459], ["O", 0.0652, 0.3435, 0.7912], ["O", 0.323, 0.2168, 0.8089], ["O", 0.6376, 0.7895, 0.4724], ["O", 0.8965, 0.5054, 0.7762], ["O", 0.4712, 0.8564, 0.9638], ["O", 0.2144, 0.478, 0.7294], ["O", 0.7861, 0.2009, 0.4688], ["O", 0.7236, 0.0658, 0.7719], ["O", 0.5131, 0.9177, 0.8811], ["O", 0.1482, 0.1222, 0.9663], ["O", 0.4479, 0.6426, 0.8495], ["O", 0.9894, 0.0187, 0.5303], ["O", 0.1491, 0.5609, 0.7992], ["O", 0.964, 0.857, 0.8744], ["O", 0.5897, 0.4568, 0.6568], ["Ta", 0.4776, 0.7581, 0.4797], ["O", 0.3338, 0.0107, 0.7532], ["O", 0.9048, 0.9193, 0.7425], ["Ta", 0.561, 0.7938, 0.8479], ["O", 0.2684, 0.1029, 0.6534], ["O", 0.0661, 0.1269, 0.7992], ["O", 0.0831, 0.1643, 0.8777], ["O", 0.0157, 0.562, 0.9278], ["O", 0.8014, 0.4568, 0.5393], ["O", 0.2553, 0.0432, 0.5166], ["O", 0.4948, 0.5314, 0.9277], ["Ta", 0.3146, 0.8563, 0.775], ["O", 0.2044, 0.9566, 0.8104], ["Ta", 0.1123, 0.1416, 0.5105], ["O", 0.3486, 0.0438, 0.947], ["Ta", 0.3759, 0.9711, 0.5464], ["O", 0.6576, 0.4267, 0.7913], ["O", 0.4632, 0.0262, 0.5925], ["O", 0.8376, 0.2384, 0.8214], ["O", 0.9702, 0.206, 0.6549], ["O", 0.2447, 0.451, 0.9529], ["O", 0.3853, 0.4857, 0.8035], ["Ta", 0.6946, 0.5845, 0.6567], ["O", 0.5989, 0.2572, 0.7349], ["O", 0.6402, 0.6473, 0.9785], ["O", 0.4642, 0.3747, 0.8676], ["O", 0.1727, 0.7214, 0.5629], ["O", 0.729, 0.2761, 0.6666], ["O", 0.1108, 0.6018, 0.4525], ["O", 0.8542, 0.4784, 0.6691], ["Ta", 0.5647, 0.3023, 0.6815], ["Ta", 0.1304, 0.6817, 0.5097], ["Ta", 0.5452, 0.4964, 0.8294], ["Ta", 0.5016, 0.8257, 0.693], ["O", 0.6349, 0.8473, 0.7336], ["O", 0.8991, 0.4159, 0.4628], ["O", 0.4253, 0.8726, 0.4437], ["O", 0.612, 0.0952, 0.4457], ["O", 0.173, 0.9441, 0.8949], ["O", 0.4936, 0.5988, 0.4679], ["O", 0.0292, 0.3852, 0.709], ["O", 0.7561, 0.4699, 0.9524], ["O", 0.586, 0.712, 0.6625], ["O", 0.0243, 0.3863, 0.8661], ["Ta", 0.6678, 0.5787, 0.9214], ["O", 0.0767, 0.9903, 0.6293], ["O", 0.6182, 0.7243, 0.8946], ["O", 0.8205, 0.7296, 0.5324], ["O", 0.839, 0.7078, 0.6663], ["O", 0.3338, 0.0732, 0.8656], ["O", 0.5729, 0.209, 0.8183], ["O", 0.2802, 0.7198, 0.4805], ["Ta", 0.7031, 0.2275, 0.7812], ["Ta", 0.3873, 0.4086, 0.9234], ["Ta", 0.4433, 0.2021, 0.8582], ["O", 0.0871, 0.7416, 0.6482], ["Ta", 0.0, 0.2463, 0.8335], ["Ta", 0.6584, 0.1064, 0.5044], ["O", 0.2038, 0.2057, 0.7326]]}, "definitions": "The barrier for holes is the channel's valence edge less the insulator's, and that for electrons is the insulator's conduction edge less the channel's. By our own rule, the glass's valence edge passes over one filled level for every 20 anions, which in oxides usually puts it 0.2 to 0.7 eV under the highest, and with nitrogen can put it further. Its conduction edge passes over up to as many empty levels that are spread over fewer than ten atoms.", "run_times": ["r²SCAN and HSE06 on the channel's crystal in our DFT code (8 atoms): 46 s on 16 vCPUs (Intel Xeon).", "melt, quench and vibrations of the glass with PET-MAD, 6 runs (98 atoms): 900 to 1,981 s each on 4 vCPUs (AMD EPYC, Intel Xeon).", "r²SCAN relaxation of the glass in our DFT code, 6 runs (98 atoms): 135 to 507 s each on 16 vCPUs (AMD EPYC, Intel Xeon).", "levels of the glass in our DFT code, once with HSE06 and twice with dielectric-dependent PBE0, 6 runs (98 atoms): 205 to 414 s each on 16 vCPUs (AMD EPYC).", "melt and quench of the insulator on the channel with PET-MAD, 10 runs (226 atoms): 591 to 1,848 s each on 16 vCPUs (AMD EPYC, Intel Xeon).", "r²SCAN relaxation of the stack in our DFT code, 10 runs (226 atoms): 220 to 1,023 s each on 16 vCPUs (AMD EPYC, Intel Xeon)."]}